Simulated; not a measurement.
{"material": "amorphous La₅₁Ti₄₉ oxide", "family": "optical oxide films and glasses", "design": {"base": "Ti", "second": "La", "second_percent": 51, "third": null, "third_percent": 0, "fourth": null, "fourth_percent": 0}, "nominal_atomic_percent": {"La": 18.58, "O": 63.57, "Ti": 17.85}, "method": "One cell of this glass, which learned potentials quenched from the melt and DFT then relaxed. One cell's values scatter about the glass's. Springs kept the hot anions from pairing. So fast a quench leaves more disorder than a real glass has, and the composition may really crystallise or unmix. VASP then calculated the cells in r²SCAN+rVV10 at one k-point, without spin. A learned potential proposes how the ions follow a strain or a field, and directions in which it slides are pinned. That can leave one cell's modulus a fifth too high. The moduli are Voigt's averages, an upper bound. Neighbours are counted within 1.32 times the cation's usual distance to its three nearest anions, and their means are over the cations. The mean bond length averages each kind of bond's median. The formation energy is from the elements' crystals and molecules, with no correction. The electrons' responses are plain r²SCAN's. The spectrum is of independent electrons on a finer mesh, with the empty bands raised by HSE06's shift. Tauc's line is fitted where α is 30,000 to 200,000 per cm, and no gap is given where it ends well below the cells' lowest transitions. The index is at 633 nm, from ε∞ in a finite field, with that spectrum's dispersion.", "check_against_measurements": {"summary": "Against measurements on dense films and bulk glasses of oxides and oxynitrides, this method's mean error, and its root-mean-square error in a change, were: density 1% low and 5% (45 cases); Young's modulus 18% low and 21% (29 cases); index 1% high and 3% (34 cases); dielectric constant κ 3% low and 37% (76 cases); Tauc gap 13% low and 23% (31 cases, and 1 with no value). Over amorphous materials of all sorts, they were 1% high and 2% for 50 bond lengths, and 1% high and 13% for 53 coordination numbers. No formation energy or thermal conductivity was compared.", "properties": {"density": {"bar": "met", "least_change_taken_as_resolved": "12%"}, "Young's modulus": {"bar": "missed, with an error in a change of 21% (23% among films), against a bar of 11% and 64% for predicting no change", "least_change_taken_as_resolved": "26%"}, "refractive index": {"bar": "missed, with an error in a change of 4.1% among films, against a bar of 3.5% and 19% for predicting no change", "least_change_taken_as_resolved": "7%"}, "dielectric constant κ": {"bar": "missed, with an error in a change of 37% (45% among films), against a bar of 15% and 90% for predicting no change", "least_change_taken_as_resolved": "57%"}, "Tauc gap": {"bar": "missed, with an error in a change of 23%, against a bar of 9% and 39% for predicting no change", "least_change_taken_as_resolved": "26%"}, "mean bond length": {"bar": "missed, with an error in a change of 2.7% among films, against a bar of 2% and 22% for predicting no change", "least_change_taken_as_resolved": "4%"}, "mean coordination number": {"bar": "missed, with an error in a change of 13% (15% among films), against a bar of 10% and 69% for predicting no change", "least_change_taken_as_resolved": "17%"}}}, "known_limit": "In the comparison with measurements, five of nine films with much La or Zr had a calculated κ of 1.6 to 1.8 times the measured one, though two of LaLuO₃ had a third too little. So a rise in κ that comes from adding either may not be real.", "atoms_in_the_cell": {"La": 18, "O": 61, "Ti": 17}, "density_g_per_cm3": 5.293, "youngs_modulus_gpa": 94.458, "mean_coordination": 6.371, "mean_bond_length_angstrom": 2.261, "formation_energy_ev_per_atom": -3.614, "static_dielectric_constant": 24.127, "refractive_index": 2.156, "tauc_gap_ev": 4.523, "bulk_modulus_gpa": 97.308, "shear_modulus_gpa": 35.293, "electronic_dielectric_constant": 4.459, "hse06_gap_between_levels_at_gamma_ev": 4.483, "failures": [], "structure_from_the_learned_potential": {"cubic_cell_side_angstrom": 11.046, "positions_angstrom": {"La": [[9.769, 8.095, 3.307], [1.967, 9.901, 1.705], [2.045, 0.529, 5.88], [5.133, 2.093, 4.116], [4.883, 1.343, 0.199], [2.749, 9.371, 9.064], [8.898, 10.687, 0.792], [1.414, 4.824, 4.102], [5.394, 8.671, 6.421], [7.789, 2.146, 9.153], [6.494, 5.884, 4.263], [5.16, 6.044, 9.782], [11.014, 2.911, 7.477], [9.442, 10.333, 6.937], [10.826, 3.57, 0.305], [10.613, 7.673, 9.539], [8.783, 2.861, 4.766], [5.763, 8.816, 2.085]], "O": [[3.5, 8.136, 2.033], [4.044, 4.85, 7.799], [8.361, 6.554, 9.742], [8.51, 6.898, 5.015], [7.975, 9.556, 2.64], [6.929, 10.936, 10.484], [7.138, 2.418, 0.421], [0.795, 4.819, 6.385], [4.508, 9.878, 10.894], [0.125, 7.191, 5.198], [5.838, 2.432, 7.715], [9.56, 3.96, 9.202], [4.971, 3.072, 1.908], [9.818, 6.531, 7.639], [5.772, 3.936, 5.417], [9.036, 1.499, 7.411], [1.41, 10.691, 10.549], [3.348, 5.868, 0.23], [4.916, 8.211, 8.794], [1.167, 2.228, 9.788], [5.844, 5.242, 0.798], [10.054, 10.107, 4.699], [0.188, 2.119, 2.259], [9.823, 1.456, 10.527], [8.782, 4.456, 6.612], [8.895, 0.952, 3.085], [10.845, 1.638, 5.146], [3.912, 5.491, 3.074], [10.142, 4.809, 4.264], [2.178, 8.765, 4.375], [3.092, 0.965, 1.598], [4.398, 0.559, 5.918], [1.684, 4.493, 8.846], [2.684, 2.629, 4.174], [7.13, 1.316, 5.019], [0.365, 5.827, 0.047], [6.053, 10.466, 8.077], [10.744, 10.104, 2.156], [2.421, 2.505, 7.225], [7.236, 3.792, 3.181], [4.993, 7.828, 4.191], [2.173, 3.831, 1.715], [5.845, 11.021, 3.081], [0.51, 0.493, 7.843], [9.912, 10.006, 9.505], [6.635, 8.077, 10.955], [6.853, 4.56, 8.692], [1.609, 8.148, 10.908], [1.935, 7.111, 7.981], [7.399, 6.987, 2.325], [3.729, 0.86, 8.922], [9.467, 7.866, 0.771], [8.577, 4.88, 0.896], [0.412, 8.998, 7.18], [2.729, 6.442, 5.5], [4.022, 3.299, 10.281], [7.324, 9.679, 5.443], [6.099, 6.236, 6.676], [3.055, 9.318, 6.766], [1.535, 0.343, 3.564], [1.371, 6.743, 2.628]], "Ti": [[1.991, 2.017, 2.596], [4.995, 0.867, 7.589], [8.615, 5.273, 8.392], [2.725, 2.876, 9.025], [10.631, 0.437, 3.612], [5.948, 9.466, 9.89], [7.461, 10.834, 4.018], [8.098, 6.735, 0.617], [0.13, 0.451, 9.63], [7.023, 3.919, 1.386], [3.208, 7.412, 3.706], [9.855, 5.964, 5.757], [1.764, 6.62, 0.812], [3.932, 4.548, 1.521], [1.58, 8.088, 6.143], [2.239, 5.443, 7.388], [5.704, 4.476, 7.112]]}}, "structure_relaxed_by_dft": {"cubic_cell_side_angstrom": 11.04, "positions_angstrom": {"La": [[9.878, 7.806, 3.185], [1.993, 9.859, 1.654], [2.045, 0.511, 5.802], [5.25, 2.231, 4.23], [4.894, 1.334, 0.409], [2.559, 9.643, 9.08], [8.946, 10.396, 0.721], [1.497, 4.972, 3.92], [5.299, 9.227, 6.419], [7.708, 2.028, 9.27], [6.618, 5.948, 4.421], [5.227, 6.173, 9.719], [10.949, 3.034, 7.524], [9.56, 10.383, 6.829], [10.572, 3.557, 0.351], [10.539, 7.582, 9.358], [9.167, 2.903, 4.21], [5.829, 8.829, 2.073]], "O": [[3.594, 8.238, 2.149], [4.215, 5.194, 7.76], [8.134, 6.456, 9.625], [8.624, 6.906, 5.062], [7.967, 9.47, 2.746], [6.873, 10.908, 10.662], [7.086, 2.485, 0.49], [0.947, 4.668, 6.182], [4.388, 9.881, 10.944], [0.259, 7.086, 5.178], [5.933, 2.415, 7.45], [9.351, 3.888, 9.117], [4.98, 3.184, 2.0], [9.78, 6.297, 7.59], [5.351, 4.212, 5.393], [9.447, 1.276, 8.066], [1.115, 10.742, 10.617], [3.348, 5.97, 0.175], [4.995, 8.314, 8.674], [0.939, 2.316, 9.821], [5.82, 5.312, 0.761], [10.188, 9.737, 4.665], [0.092, 2.483, 2.552], [9.702, 1.37, 10.766], [9.109, 4.165, 6.321], [9.003, 0.758, 2.988], [10.674, 1.227, 5.327], [3.803, 5.647, 2.982], [10.197, 5.045, 3.957], [2.248, 8.787, 4.428], [2.939, 1.038, 1.549], [4.478, 0.459, 5.929], [1.872, 4.294, 8.565], [2.666, 2.589, 4.201], [7.353, 1.512, 4.837], [0.343, 5.715, 10.815], [5.732, 10.767, 8.284], [10.779, 9.897, 2.148], [3.063, 2.267, 7.352], [7.207, 3.911, 3.251], [5.121, 7.9, 4.329], [2.171, 3.891, 1.727], [5.859, 0.047, 3.081], [0.892, 0.382, 7.93], [9.838, 9.931, 9.414], [6.593, 8.108, 10.941], [6.704, 4.294, 8.901], [1.54, 8.152, 10.749], [1.839, 7.015, 7.879], [7.403, 6.92, 2.316], [3.673, 0.991, 9.338], [9.408, 7.781, 0.644], [8.529, 4.879, 0.893], [0.305, 8.873, 7.218], [2.829, 6.47, 5.485], [3.839, 3.369, 10.509], [7.378, 9.929, 5.558], [6.868, 5.773, 6.932], [2.909, 9.449, 6.817], [1.454, 0.336, 3.496], [1.164, 6.883, 2.366]], "Ti": [[1.901, 2.072, 2.648], [4.646, 1.193, 7.624], [8.331, 5.233, 8.275], [2.679, 2.716, 9.279], [10.614, 0.082, 3.638], [5.811, 9.552, 9.895], [7.487, 10.894, 3.97], [7.988, 6.702, 0.568], [10.954, 0.502, 9.556], [6.912, 3.986, 1.435], [3.394, 7.485, 3.801], [9.928, 5.851, 5.714], [1.656, 6.592, 0.614], [3.885, 4.612, 1.436], [1.552, 8.058, 6.157], [2.36, 5.436, 7.219], [5.704, 4.341, 7.163]]}}, "run_times": ["melt and quench on the learned potential PET-MAD-S 1.6, 6 runs (96 to 99 atoms): 5,358 to 8,817 s each on 4 vCPUs (AMD EPYC, Intel Xeon).", "r²SCAN+rVV10 relaxation in VASP, 6 runs (96 to 99 atoms): 507 to 3,261 s each on 16 vCPUs (AMD EPYC, Intel Xeon).", "r²SCAN response to a field in VASP, 4 runs (96 to 99 atoms): 2,466 to 3,696 s each on 16 vCPUs (AMD EPYC).", "r²SCAN+rVV10 force constants in VASP, 4 runs (96 to 99 atoms): 805 to 1,893 s each on 16 vCPUs (AMD EPYC, Intel Xeon).", "r²SCAN+rVV10 elastic constants in VASP, 6 runs (96 to 99 atoms): 1,352 to 4,279 s each on 16 vCPUs (AMD EPYC, Intel Xeon).", "HSE06 levels in VASP, 4 runs (96 to 99 atoms): 352 to 759 s each on 16 vCPUs (AMD EPYC, Intel Xeon).", "r²SCAN optical spectrum in VASP, 4 runs (96 to 99 atoms): 988 to 1,725 s each on 16 vCPUs (AMD EPYC, Intel Xeon)."]}